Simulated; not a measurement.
{"material": "amorphous SiO₂/largely crystalline HfO₂ with an oxide layer of 75% La and 25% Zr", "family": "dipole layers between amorphous silica and largely crystalline hafnia", "design": {"dopant": "La", "codopant": "Zr", "share": 25}, "added_cations_1e14_per_cm2": {"La": 5.44, "Zr": 1.81}, "method": "Learned potentials made this structure. NEP89 quenched the two films, and PET-MAD relaxed them, and then, with every mass set to 25 u, melted the middle of the stack at 5000 K, held it at 3200 K for 4.5 ps, cooled it to 1400 K in 9 ps and then to 100 K, and relaxed it. r²SCAN at 500 eV (PAW, Γ point, dipole correction) then relaxed it for up to 12 steps, towards 0.12 eV/Å. Atoms tagged 0 stayed where the potentials put them, and those tagged 2 moved as one body. The undoped stacks' and crystalline oxides' values were calculated beforehand in the DFT code, with the same PAW files. A threshold shift is the vacuum step of a blank, which is the same stack with a layer of HfO₂, less this stack's.", "check_against_measurements": "This method missed its check: for six elements, differences between mean shifts were 0.32 V off, where 0.25 was allowed and predicting no change gives 0.44. That supports a large change's direction, and not its size. The other quantities are unchecked. No measured shift was compared for Zr.", "limits": "There is no silicon channel, gate metal or fixed charge, and the layer was put at the interface by hand. The potentials have no explicit long-range electrostatics. PET-MAD's energies favour large dipoles more than r²SCAN's do, so it probably exaggerates differences between layers. The slab's free faces can set its gap. The melt's height is fixed by an assumed volume for each oxide, which the added thickness mostly repeats.", "note": "This is one small glass. Its step scatters from glass to glass by 0.6 to 1.2 V, depending on the layer, so only the mean of many is a prediction. A state's shares are as the DFT code divides it among the atoms, and another division would give other shares.", "zero_of_the_shifts": "The blank only adds HfO₂ to HfO₂, which should shift nothing, yet its vacuum step lies 0.26 ± 0.05 V from that of the stack with no layer, for an unknown cause. So the zero of these shifts is unsure by about that much, and those from the blank were mostly more negative than the measured ones.", "threshold_shift_of_all_cells_V": {"mean": -0.582, "standard_error": 0.071, "cells": 128, "mean_from_the_stack_with_no_layer": -0.317}, "r2SCAN": {"vacuum_step_hafnia_less_silica_eV": -0.698, "slab_gap_eV": 3.096, "highest_filled_state_shares": {"O": 0.94, "Si": 0.0, "Hf": 0.06, "La": 0.0, "Zr": 0.0}, "lowest_empty_state_shares": {"O": 0.43, "Si": 0.0, "Hf": 0.56, "La": 0.01, "Zr": 0.0}, "threshold_shift_V": -0.977, "largest_force_left_eV_per_angstrom": 0.154, "dopants": {"La": {"effective_coordination_number": 4.97, "oxygen_bond_angstrom": 2.409, "share_of_its_oxygens_on_Si": 0.52, "share_of_its_oxygens_on_Hf": 0.43}, "Zr": {"effective_coordination_number": 6.08, "oxygen_bond_angstrom": 2.103, "share_of_its_oxygens_on_Si": 0.15, "share_of_its_oxygens_on_Hf": 0.69}}, "Si_O_Si_bridges": 42, "oxygens_on_one_Si": 13, "O_O_bonds": 0}, "structure_from_the_learned_potentials": {"cell_angstrom": [10.5, 10.5, 30.0], "elements": "O O O Si O O O Si Si Si O O O O Si O O O O O O O O O O Si Si O O O Si Si O Si O O Si O O O Si Si Si O Si O O Si O O O O O O O O Si O Si O O Si Si O Si O Si Si O Si O O O Hf O O Hf O O Hf O O O Hf O O Hf Hf Hf O O Hf Hf O O O Hf Hf O O O O O O O Hf O Hf Hf Hf O O O O O O O Hf O O Hf O O Hf O Hf O O O Hf Hf O Hf O O O O O O O O Hf Hf O O La O Zr O O O O La O O O O La O La O La Zr La O", "tags": "100111011010110110000010100110101110001000001010011100100010110000110111221221111112122221112211212222122111121212221111221121111111212112222121111111111111111111111", "positions_angstrom": [[2.224, 9.394, 12.574], [8.244, 7.063, 5.414], [1.873, 1.411, 7.233], [3.055, 5.601, 11.759], [3.01, 6.878, 12.796], [2.478, 6.215, 10.365], [1.326, 9.439, 7.502], [7.578, 6.533, 11.143], [9.92, 2.629, 9.899], [7.905, 9.722, 8.709], [1.899, 0.853, 18.668], [9.821, 8.393, 6.692], [9.034, 6.894, 11.71], [0.954, 1.276, 15.363], [4.308, 3.884, 6.622], [2.806, 1.293, 11.515], [5.754, 3.474, 10.357], [9.495, 9.501, 9.039], [7.973, 9.884, 5.499], [5.726, 4.216, 5.899], [7.394, 2.097, 5.766], [3.8, 10.243, 7.727], [0.868, 2.979, 10.517], [7.485, 3.846, 7.816], [7.518, 6.038, 9.582], [7.238, 3.66, 6.203], [0.405, 1.994, 6.982], [1.971, 4.541, 12.397], [7.157, 5.169, 12.015], [1.698, 5.361, 7.969], [6.398, 10.449, 17.528], [2.68, 9.256, 8.35], [3.263, 3.687, 10.727], [3.048, 10.196, 11.368], [9.172, 1.601, 10.865], [7.784, 0.582, 7.829], [1.443, 4.853, 6.439], [3.001, 4.612, 5.928], [5.755, 3.289, 13.113], [8.394, 4.509, 5.424], [8.338, 4.94, 8.674], [3.43, 1.327, 7.623], [1.965, 6.646, 8.908], [0.536, 7.417, 8.965], [6.226, 9.36, 11.408], [4.382, 4.26, 8.226], [9.21, 4.116, 9.775], [0.031, 8.687, 8.095], [7.431, 8.528, 7.671], [2.457, 9.679, 9.923], [4.634, 9.748, 11.416], [6.937, 10.146, 12.633], [0.649, 3.451, 6.346], [0.347, 5.81, 5.635], [6.993, 9.812, 10.024], [4.195, 2.248, 6.535], [9.213, 5.822, 5.95], [9.158, 5.789, 7.577], [5.837, 4.202, 11.809], [9.852, 1.128, 6.102], [0.713, 7.432, 13.872], [2.045, 2.827, 11.609], [8.248, 0.815, 6.275], [3.086, 7.684, 8.29], [8.273, 8.459, 6.256], [10.147, 2.132, 8.378], [2.211, 8.052, 13.57], [4.331, 3.333, 9.563], [3.798, 1.894, 9.095], [1.876, 2.3, 14.48], [1.174, 2.371, 13.006], [6.489, 7.729, 11.45], [9.17, 1.03, 22.31], [5.247, 9.866, 23.011], [9.616, 2.931, 16.828], [3.973, 2.724, 24.208], [5.446, 6.187, 22.698], [1.318, 9.746, 20.743], [9.5, 7.917, 21.887], [2.528, 4.159, 20.481], [3.768, 2.733, 17.116], [2.991, 8.366, 14.973], [1.868, 7.834, 18.915], [2.866, 7.749, 23.955], [1.32, 9.117, 16.879], [1.078, 4.4, 22.515], [5.34, 2.654, 22.668], [7.8, 0.987, 23.846], [0.409, 6.396, 22.498], [3.904, 9.715, 20.167], [7.467, 0.631, 16.477], [5.036, 2.872, 18.671], [2.626, 4.403, 23.818], [3.427, 9.704, 24.403], [8.931, 3.847, 22.054], [7.401, 6.539, 21.748], [0.008, 2.598, 22.775], [2.681, 0.7, 20.52], [6.046, 8.135, 23.5], [6.895, 5.974, 24.196], [3.832, 4.307, 22.173], [6.361, 4.372, 22.291], [3.939, 2.501, 20.277], [8.76, 9.508, 23.809], [1.172, 8.344, 23.045], [2.769, 7.603, 16.883], [8.97, 5.482, 14.885], [7.841, 8.52, 20.098], [8.33, 4.486, 16.477], [8.021, 7.608, 23.37], [3.783, 4.728, 18.815], [9.169, 2.657, 24.328], [6.442, 4.227, 19.14], [1.495, 2.733, 24.38], [1.597, 6.158, 24.259], [1.15, 0.741, 22.84], [6.566, 9.149, 21.335], [0.452, 9.605, 18.876], [9.912, 5.756, 20.589], [4.994, 6.443, 20.51], [10.258, 9.837, 22.247], [3.9, 7.777, 22.297], [8.549, 1.616, 14.143], [5.702, 6.113, 18.534], [6.184, 0.044, 24.586], [8.05, 4.912, 20.462], [9.395, 9.852, 20.272], [7.452, 6.61, 19.289], [9.813, 7.99, 18.432], [3.491, 7.77, 20.217], [2.579, 4.402, 16.964], [9.413, 5.569, 17.704], [7.932, 4.3, 23.694], [5.896, 1.146, 18.521], [6.463, 0.926, 22.282], [2.003, 6.141, 20.778], [6.668, 5.876, 16.709], [6.694, 2.739, 24.176], [9.325, 6.033, 23.706], [3.85, 0.928, 22.332], [4.051, 6.015, 24.217], [10.418, 2.479, 18.71], [2.726, 1.123, 23.979], [1.214, 2.508, 20.726], [4.658, 5.333, 11.987], [9.835, 7.706, 15.977], [1.269, 4.137, 18.635], [0.362, 6.273, 18.908], [9.474, 9.66, 14.923], [9.944, 0.626, 17.935], [1.366, 6.204, 16.9], [4.306, 7.604, 18.225], [9.252, 0.146, 12.589], [5.158, 10.177, 16.48], [3.378, 1.676, 14.528], [8.942, 3.286, 19.533], [1.826, 3.752, 15.235], [5.557, 5.208, 14.792], [3.833, 5.78, 16.22], [10.221, 5.418, 12.949], [6.642, 3.453, 15.731], [2.963, 0.408, 16.507], [9.412, 0.943, 15.892], [6.161, 1.42, 14.525], [7.037, 9.232, 18.358]]}, "structure_after_r2SCAN": {"cell_angstrom": [10.5, 10.5, 30.0], "elements": "O O O Si O O O Si Si Si O O O O Si O O O O O O O O O O Si Si O O O Si Si O Si O O Si O O O Si Si Si O Si O O Si O O O O O O O O Si O Si O O Si Si O Si O Si Si O Si O O O Hf O O Hf O O Hf O O O Hf O O Hf Hf Hf O O Hf Hf O O O Hf Hf O O O O O O O Hf O Hf Hf Hf O O O O O O O Hf O O Hf O O Hf O Hf O O O Hf Hf O Hf O O O O O O O O Hf Hf O O La O Zr O O O O La O O O O La O La O La Zr La O", "tags": "100111011010110110000010100110101110001000001010011100100010110000110111221221111112122221112211212222122111121212221111221121111111212112222121111111111111111111111", "positions_angstrom": [[2.204, 9.334, 12.516], [8.244, 7.063, 5.414], [1.873, 1.411, 7.233], [3.029, 5.52, 11.715], [2.91, 6.755, 12.832], [2.44, 6.196, 10.368], [1.326, 9.439, 7.502], [7.622, 6.491, 11.167], [9.943, 2.672, 9.871], [7.905, 9.722, 8.709], [1.936, 0.401, 18.372], [9.821, 8.393, 6.692], [9.08, 6.761, 11.765], [0.782, 1.248, 15.204], [4.308, 3.884, 6.622], [2.833, 1.271, 11.518], [5.772, 3.473, 10.315], [9.495, 9.501, 9.039], [7.973, 9.884, 5.499], [5.726, 4.216, 5.899], [7.394, 2.097, 5.766], [3.8, 10.243, 7.727], [0.939, 2.948, 10.39], [7.485, 3.846, 7.816], [7.528, 6.038, 9.589], [7.238, 3.66, 6.203], [0.405, 1.994, 6.982], [2.003, 4.414, 12.398], [7.144, 5.129, 11.999], [1.698, 5.361, 7.969], [6.143, 10.558, 17.277], [2.68, 9.256, 8.35], [3.278, 3.703, 10.704], [3.054, 10.167, 11.352], [9.142, 1.687, 10.824], [7.784, 0.582, 7.829], [1.443, 4.853, 6.439], [3.001, 4.612, 5.928], [5.597, 3.29, 13.026], [8.394, 4.509, 5.424], [8.338, 4.94, 8.674], [3.43, 1.327, 7.623], [1.965, 6.646, 8.908], [0.536, 7.417, 8.965], [6.241, 9.34, 11.399], [4.382, 4.26, 8.226], [9.253, 4.154, 9.754], [0.031, 8.687, 8.095], [7.431, 8.528, 7.671], [2.442, 9.689, 9.912], [4.632, 9.691, 11.4], [6.924, 10.178, 12.597], [0.649, 3.451, 6.346], [0.347, 5.81, 5.635], [6.978, 9.805, 10.006], [4.195, 2.248, 6.535], [9.213, 5.822, 5.95], [9.158, 5.789, 7.577], [5.817, 4.218, 11.759], [9.852, 1.128, 6.102], [0.622, 7.438, 13.85], [2.033, 2.79, 11.556], [8.248, 0.815, 6.275], [3.086, 7.684, 8.29], [8.273, 8.459, 6.256], [10.147, 2.132, 8.378], [2.127, 8.003, 13.52], [4.344, 3.328, 9.548], [3.798, 1.894, 9.095], [1.641, 2.326, 14.334], [0.985, 2.288, 12.828], [6.566, 7.725, 11.47], [8.735, 0.987, 22.098], [4.811, 9.824, 22.798], [9.279, 3.023, 16.712], [3.537, 2.681, 23.996], [5.01, 6.144, 22.486], [1.06, 9.667, 20.539], [9.072, 7.894, 21.619], [2.1, 4.112, 20.293], [3.203, 2.714, 16.95], [2.879, 8.374, 14.92], [1.481, 7.783, 18.698], [2.431, 7.707, 23.742], [0.926, 9.041, 16.602], [0.643, 4.357, 22.303], [4.904, 2.611, 22.456], [7.364, 0.944, 23.634], [-0.027, 6.353, 22.286], [3.754, 9.609, 20.201], [7.334, 0.805, 16.432], [4.569, 2.934, 18.416], [2.19, 4.36, 23.605], [2.992, 9.662, 24.191], [8.519, 3.83, 21.848], [6.998, 6.406, 21.549], [-0.428, 2.555, 22.563], [2.472, 0.56, 20.261], [5.61, 8.092, 23.287], [6.459, 5.932, 23.983], [3.397, 4.264, 21.96], [5.925, 4.33, 22.079], [3.546, 2.476, 20.054], [8.325, 9.465, 23.596], [0.736, 8.302, 22.833], [2.321, 7.508, 16.73], [8.807, 5.525, 14.984], [7.555, 8.589, 19.876], [7.887, 4.534, 16.442], [7.586, 7.566, 23.157], [3.269, 4.708, 18.622], [8.733, 2.614, 24.115], [6.002, 4.312, 18.768], [1.06, 2.69, 24.168], [1.161, 6.115, 24.047], [0.715, 0.698, 22.627], [6.408, 9.103, 21.251], [0.206, 9.576, 18.662], [9.533, 5.699, 20.469], [4.546, 6.412, 20.271], [9.822, 9.794, 22.034], [3.464, 7.734, 22.084], [8.461, 1.791, 14.051], [5.314, 6.222, 18.316], [5.748, 0.001, 24.373], [7.688, 4.928, 20.157], [9.142, 9.891, 20.026], [6.976, 6.758, 19.103], [9.444, 7.954, 18.226], [3.075, 7.746, 20.045], [2.03, 4.35, 16.826], [8.738, 5.255, 18.104], [7.497, 4.258, 23.481], [5.362, 1.174, 18.181], [6.028, 0.883, 22.069], [1.56, 6.113, 20.561], [6.288, 6.005, 16.445], [6.258, 2.696, 23.964], [8.889, 5.99, 23.493], [3.414, 0.885, 22.12], [3.616, 5.972, 24.005], [9.865, 2.579, 18.692], [2.29, 1.08, 23.766], [0.772, 2.431, 20.426], [4.655, 5.383, 11.912], [9.464, 7.842, 15.776], [0.777, 4.157, 18.516], [-0.052, 6.241, 18.788], [9.208, 9.801, 14.786], [9.862, 0.749, 17.82], [0.811, 6.147, 16.764], [3.89, 7.687, 18.001], [9.282, 0.276, 12.557], [5.114, 10.26, 16.026], [3.177, 1.835, 14.384], [8.248, 3.01, 19.496], [1.345, 3.796, 14.998], [5.063, 5.149, 14.69], [3.321, 5.708, 16.102], [10.19, 5.289, 13.13], [6.287, 3.474, 15.696], [2.82, 0.281, 16.213], [9.251, 1.095, 15.809], [6.078, 1.398, 14.354], [6.715, 9.363, 18.169]]}, "run_times": ["melt and quench of 2 cells with the learned potential PET-MAD, 64 runs (165 atoms): 2,070 to 5,464 s each on 4 vCPUs (AMD EPYC, Intel Xeon).", "r²SCAN relaxation, 128 runs (165 atoms): 116 to 907 s each on 16 vCPUs (AMD EPYC, Intel Xeon).", "HSE06 single point, 4 runs (165 atoms): 551 to 879 s each on 16 vCPUs (AMD EPYC, Intel Xeon)."]}